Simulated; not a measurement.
{"formula": "Sr6Y3Cu8FeO22", "space_group": "P2/m", "property": "Bader charges", "method": {"name": "r²SCAN+U (U = 2.5 eV on Fe), with Bader's analysis of the density", "program": "our DFT code", "known_error": "In our tests on over 100 crystals, our DFT code's and VASP's mean charges of an element differed by 0.01 e in the median, and by about 0.3 e at most, in perchlorates, where our DFT code's match a calculation with all the electrons."}, "notes": ["Sites are numbered by element in the order of the structure's list, and are given only where an element's atoms differ by 0.05 e or more.", "A Bader charge is not an oxidation state: in a salt it's usually smaller, and in an alloy it also counts how the atoms share the space.", "Our own script averages the atoms' charges, and gives any maximum of the density on a bond between two like atoms of a non-metal or metalloid to those atoms.", "Electrons between the atoms, as in an electride, count as an atom's unless the density has a maximum there.", "The remaining notes are on the crystal's structure and ground state.", "r²SCAN+U can choose the wrong magnetic order, or give one to a crystal that really has none."], "caution": "The crystal's structure or ground state is in some doubt; see the notes after the results.", "values": {"mean_charges_e": {"Sr": 1.62, "Y": 2.24, "Cu": 1.15, "Fe": 1.94, "O": -1.26}, "charges_of_unlike_sites_e": {"Cu1": 1.18, "Cu2": 1.16, "Cu3": 1.11, "Cu4": 1.16}, "mean_basin_volumes_Å3": {"Sr": 16.2, "Y": 11.7, "Cu": 9.7, "Fe": 6.7, "O": 12.3}}, "structure": {"cell": {"a": 11.508, "b": 3.736, "c": 11.968, "beta": 108.69}, "sites": [["Sr", "2m", 0.1069, 0, 0.3268], ["Sr", "2m", 0.2217, 0, 0.6731], ["Sr", "2m", 0.4383, 0, 0.3169], ["Y", "1a", 0, 0, 0], ["Y", "2m", 0.333, 0, 0.9973], ["Cu", "2n", 0.1158, 0.5, 0.8485], ["Cu", "2n", 0.2167, 0.5, 0.1502], ["Cu", "2n", 0.3379, 0.5, 0.5003], ["Cu", "2n", 0.4498, 0.5, 0.8479], ["Fe", "1f", 0, 0.5, 0.5], ["O", "1c", 0, 0, 0.5], ["O", "1h", 0.5, 0.5, 0.5], ["O", "2m", 0.125, 0, 0.8769], ["O", "2m", 0.21, 0, 0.1269], ["O", "2m", 0.4601, 0, 0.875], ["O", "2n", 0.0449, 0.5, 0.1277], ["O", "2n", 0.0548, 0.5, 0.6666], ["O", "2n", 0.1796, 0.5, 0.5008], ["O", "2n", 0.2816, 0.5, 0.3378], ["O", "2n", 0.2904, 0.5, 0.8695], ["O", "2n", 0.3734, 0.5, 0.1258], ["O", "2n", 0.3908, 0.5, 0.6629]], "relaxed_in": "r²SCAN+U (U = 2.5 eV on Fe)", "starting_structure": "a calculated one from the Materials Project"}, "ground_state": {"method": "r²SCAN+U", "program": "our DFT code", "energy_above_hull_meV_per_atom": 21, "magnetic_order": "antiferromagnetic"}, "notes_on_the_results": {"notes": ["The remaining notes are on the crystal's structure and ground state.", "The crystal comes out as a metal with its U, which suits insulators: a U favours moments, and an order of charges or orbitals that would open a gap can be missed."]}, "run_times": {"this_property": ["Our DFT code, r²SCAN+U single point with Bader charges (80 atoms, 120 k-points, spin-polarised): 9.1 min on 32 vCPUs (Intel Xeon)."]}}